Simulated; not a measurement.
{"formula": "Ag2GaAlO4", "space_group": "I-4", "property": "Seebeck coefficient against doping and temperature", "of": {"carriers": "holes"}, "method": {"name": "Boltzmann equation at a constant relaxation time, on HSE06's bands with spin–orbit coupling, as our own script fitted them to its levels and r²SCAN's", "program": "The DFT code and BoltzTraP2 26.3.1", "known_error": "In our tests on 16 doped crystals with gaps under 1 eV in r²SCAN, it missed 66 measured coefficients by 20 μV/K in the median, and nine in ten by under 70."}, "notes": ["BoltzTraP2 interpolated the bands from 246 k-points that symmetry leaves distinct, and misses further points near the edges by about 1 meV.", "Each mass is that of one parabolic band with as many holes and the same conductivity or Seebeck coefficient.", "The values without an axis are for grains of all orientations side by side.", "While one sign of carrier conducts, the coefficient depends on how the relaxation time changes with energy, and not on its length. The second set of values has scattering in proportion to the density of states, which in doped crystals missed measurements by more, nearly always falling short, and sometimes had the wrong sign.", "Doping only moves the Fermi level in the static crystal's bands, which is crude at 10²¹ per cm³. Phonon drag and polarons are left out, and whether the crystal can be so doped or so heated isn't calculated.", "The remaining notes are on the crystal's structure and ground state.", "r²SCAN puts Cu's and Ag's filled d levels too high, so such a compound's gap is typically 0.8 to 1.5 eV too narrow, and can close."], "caution": "Some of these results are doubtful; see the notes after them.", "structure": {"cell": {"a": 5.042, "c": 8.234}, "sites": [["Ag", "2a", 0, 0, 0], ["Ag", "2c", 0, 0.5, 0.25], ["Ga", "2b", 0, 0, 0.5], ["Al", "2d", 0, 0.5, 0.75], ["O", "8g", 0.1529, 0.2563, 0.6285]], "relaxed_in": "r²SCAN", "starting_structure": "a calculated one from the Alexandria database"}, "values": {"net_doping_per_cm3": [1e+18, 1e+19, 1e+20, 1e+21], "seebeck_coefficient_microvolt_per_K": {"300 K": [770, 572, 374, 179], "600 K": [830, 632, 434, 236], "900 K": [861, 663, 464, 266]}, "seebeck_coefficient_with_scattering_by_density_of_states_microvolt_per_K": {"300 K": [727, 529, 333, 148], "600 K": [798, 600, 402, 205], "900 K": [834, 638, 440, 242]}, "seebeck_coefficient_by_axis_microvolt_per_K": {"a": {"300 K": [770, 571, 373, 179], "600 K": [828, 630, 432, 234], "900 K": [858, 660, 461, 263]}, "c": {"300 K": [781, 583, 387, 207], "600 K": [886, 688, 490, 295], "900 K": [921, 723, 524, 326]}}, "conductivity_over_relaxation_time_1e18_per_ohm_m_s": {"300 K": [0.0085, 0.085, 0.84, 8.1], "600 K": [0.0064, 0.064, 0.64, 6.1], "900 K": [0.0049, 0.049, 0.49, 4.7]}, "conductivity_over_relaxation_time_by_axis_1e18_per_ohm_m_s": {"a": {"300 K": [0.012, 0.12, 1.2, 12], "600 K": [0.0093, 0.093, 0.93, 8.8], "900 K": [0.007, 0.07, 0.7, 6.7]}, "c": {"300 K": [0.00067, 0.0067, 0.066, 0.63], "600 K": [0.00068, 0.0068, 0.068, 0.68], "900 K": [0.00068, 0.0068, 0.068, 0.68]}}, "fermi_level_below_the_valence_band_top_eV": {"300 K": [-0.17, -0.11, -0.05, 0.02], "600 K": [-0.4, -0.28, -0.16, -0.03], "900 K": [-0.64, -0.46, -0.28, -0.1]}, "conductivity_mass_in_electron_masses": {"300 K": [3.3, 3.3, 3.3, 3.5], "600 K": [4.4, 4.4, 4.4, 4.6], "900 K": [5.7, 5.7, 5.8, 6.0]}, "seebeck_mass_in_electron_masses": {"300 K": [8.5, 8.5, 8.5, 8.0], "600 K": [6.8, 6.8, 6.8, 6.5], "900 K": [5.7, 5.7, 5.7, 5.5]}, "highest_power_factor_over_relaxation_time_1e10_W_per_m_K2_s": {"300 K": 26, "600 K": 34, "900 K": 33}, "doping_at_that_power_factor_per_cm3": {"300 K": 1e+21, "600 K": 1e+21, "900 K": 1e+21}, "seebeck_coefficient_at_that_power_factor_microvolt_per_K": {"300 K": 179, "600 K": 236, "900 K": 266}, "gap_of_these_bands_eV": 1.95}, "ground_state": {"method": "r²SCAN", "program": "dft", "energy_above_hull_meV_per_atom": 90, "magnetic_order": "none"}, "notes_on_the_results": {"notes": ["The bands are r²SCAN's, corrected by a fit to HSE06's own levels at 46 k-points. Near the edges the fit misses a point that is left out of it by about 2 meV, on average.", "The bands have a gap of 1.95 eV, against a gap of 0.80 eV in r²SCAN with spin–orbit coupling.", "Within 0.3 eV of their top, the valence bands have maxima at a point near k = (0.52, 0.02, 0) (4 valleys, in one spin–orbit branch), at the zone-boundary point k = (0.5, 0, 0.5) (2 valleys, in one spin–orbit branch, 0.02 eV lower), at a point near k = (0.1, 0.62, 0) (4 valleys, in one spin–orbit branch, 0.15 eV lower) and at the zone-boundary point k = (0.5, 0, 0.5) (4 valleys, in one spin–orbit branch, 0.22 eV lower). Here k is in the reciprocal axes of the conventional cell. Valleys with a barrier of under 15 meV between them count as one. Where the coupling parts the spins, a valley that is named for a point may lie beside it.", "The highest power factor is sought among the dopings of 10¹⁷ to 10²¹ per cm³ that give the coefficient the carriers' own sign, and leave the Fermi level within 0.5 eV of the gap. At 300, 600 and 900 K it is still rising at one of those limits."]}, "run_times": {"this_property": ["r²SCAN+SOC single point with band energies, 6 runs (8 atoms, 6×6×6 k-mesh): from 5 s (bands at 21 k-points) to 23 s (bands at 185 k-points) on 16 vCPUs, summing to 81 s.", "Gaussian-process model of a hybrid's correction to the bands, 3 runs: 2 s each on 4 vCPUs (AMD EPYC), summing to 6 s.", "HSE06+SOC single point with band energies, 2 runs (8 atoms, 4×4×4 k-mesh, light settings): 37 s (bands at 18 k-points) and 91 s (bands at 14 k-points) on 16 vCPUs.", "BoltzTraP2, band interpolation and Boltzmann transport (8 atoms, 12 bands, 246 irreducible k-points): 13 s on 4 vCPUs (AMD EPYC).", "BoltzTraP2, band interpolation and search for valleys (8 atoms, 12 bands, 246 irreducible k-points): 5 s on 4 vCPUs (AMD EPYC).", "Together these used 57 vCPU-minutes."]}}